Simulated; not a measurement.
{"formula": "MnCo2Sn3", "space_group": "Cmmm", "property": "magnetic moments under pressure", "method": {"name": "r²SCAN, from cells of slightly less and more volume with the shape and atoms relaxed, at 0 K", "program": "dft", "known_error": "In our tests of r²SCAN on three strongly magnetic metals, the net moment's fall with pressure was within 12% of the measured one in two of them, but three times too small in YFe₂, and in 29 crystals whose d ln m/d ln V was 1 or more, another meta-GGA found no magnetic order in half, and typically differed by a factor of two in the rest."}, "notes": ["The values leave out spin–orbit coupling.", "The remaining notes are on the crystal's structure and ground state.", "r²SCAN puts the magnetic metals Cr, Fe and Co too low in energy beside many of their compounds, so one that has been made can seem unstable, most of all where that element is among its competing phases. r²SCAN puts grey tin, the reference for Sn, about 0.1 eV per atom too far below white tin, the metal (against the real difference in Mehl et al., arXiv:2010.07168). So a metal's formation energy can be about 0.1 eV too high for each Sn atom, as our fit to measured intermetallics also finds, with a wide scatter. That changes its energy above the hull only where elemental Sn is a competing phase.", "A non-collinear magnetic order, of which none was calculated, may be lower.", "r²SCAN can give a metal moments that are too large, or that the real one lacks, and can choose the wrong order."], "caution": "The crystal's structure or ground state is in some doubt; see the notes after the results.", "values": {"log_moment_slope_with_log_volume": 2.01, "hydrostatic_bulk_modulus_GPa": 97.8}, "structure": {"cell": {"a": 5.464, "b": 8.919, "c": 4.401}, "sites": [["Mn", "2a", 0, 0, 0], ["Co", "4e", 0.25, 0.25, 0], ["Sn", "2b", 0.5, 0, 0], ["Sn", "4j", 0, 0.1754, 0.5]], "relaxed_in": "r²SCAN", "starting_structure": "a calculated one from the Open Quantum Materials Database"}, "ground_state": {"method": "r²SCAN", "program": "dft", "energy_above_hull_meV_per_atom": 83, "magnetic_order": "antiferromagnetic"}, "notes_on_the_results": {"notes": ["With 2% less and more volume (steps of 0.02 in ln V), and the shape and atoms relaxed, in the same magnetic order, the pressure changes by +2.07 and −1.85 GPa, which is a bulk modulus of 97.8 GPa. Each 1% of volume changes a by 0.33%, b by 0.32% and c by 0.35%.", "The integral of the spin density's size, which is 1.03 μB per atom, changes by −4.10% when squeezed and by +3.94% when stretched, so d ln m/d ln V is 2.01.", "The remaining notes are on the crystal's structure and ground state.", "In its magnetic order, a distortion strains the crystal by up to 0.2% and shifts atoms by up to 0.06 Å, which is averaged out in the structure that is given."]}, "run_times": {"this_property": ["r²SCAN relaxation in a fixed cell, 7 runs (12 atoms, 486 k-points, spin-polarised): from 62 s (3 steps) to 2.4 min (4 steps) on 16 vCPUs (AMD EPYC), summing to 11 min."]}}